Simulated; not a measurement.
{"formula": "Hg5O4Cl2", "space_group": "Ibam", "property": "surface energy and band edges", "of": {"face": "(1 3 0)", "termination": "Cl (out of Hg2Cl), with Cl at 1.19 Å, HgO2 at 1.94 Å, 2 O at 2.36 Å, Hg at 2.44 Å, 2 Hg (out of Hg2Cl) at 3.05 Å and 2 Hg at 3.14 Å beneath it as cut"}, "method": {"name": "r²SCAN on a slab, with HSE06 for the band edges that are marked so", "program": "dft", "known_error": "In our tests on ten faces, ionisation energies were on average 0.4 eV off in HSE06 and 0.8 in r²SCAN, and up to 1.1 and 1.7 too low (MgO), and seven faces' affinities 0.3 and 0.4 eV off on average, and up to 0.9 and 1.2; the surface energy is untested."}, "notes": ["The band edges are the crystal's own, and leave out the face's states in the gap.", "The cut isn't flat, but goes round some atoms.", "The cut breaks 14.1 Hg–Cl (2.95 to 3.30 Å) and 3.1 Hg–O (2.28 Å) bonds per nm², besides 3.1 Hg–O (2.77 Å) contacts, for the two new faces together.", "The slab is bare and stoichiometric. A learned potential (PET-OMat) chose its cut and starting positions, from which r²SCAN relaxed it, with its middle held. A reconstruction may have been missed.", "The values leave out spin–orbit coupling."], "caution": "Some of these results are doubtful; see the notes after them.", "values": {"surface_energy_J_per_m2": 0.33, "ionisation_energy_eV": 6.82, "electron_affinity_eV": 6.22, "ionisation_energy_hse06_eV": 7.38, "electron_affinity_hse06_eV": 5.96, "gap_at_face_eV": 0.47, "filled_surface_states_above_valence_top_eV": 0.13, "tensile_surface_stress_averaged_over_directions_N_per_m": 0.7, "outer_atoms_move_out_from_slab_middle_A": {"Cl": 0.15}}, "structure": {"cell": {"a": 6.153, "b": 11.782, "c": 11.668}, "sites": [["Hg", "4a", 0, 0, 0.25], ["Hg", "8g", 0, 0.3431, 0.25], ["Hg", "8j", 0.2135, 0.1418, 0], ["O", "16k", 0.2003, 0.1458, 0.1767], ["Cl", "8j", 0.2307, 0.3933, 0]], "relaxed_in": "r²SCAN", "starting_structure": "a measured one from the Crystallography Open Database", "slab": {"atoms": 132, "thickness_A": 19.9, "surface_cell": {"a": 11.67, "b": 12.41, "gamma": 62.0}}}, "ground_state": {"method": "r²SCAN", "program": "dft", "energy_above_hull_meV_per_atom": 0, "magnetic_order": "none"}, "notes_on_the_results": {"notes": ["Relaxing moves Hg atoms by up to 1.4 Å, so the values are of a face that has rearranged, and may no longer end as it was cut.", "Another cut of this face gives 0.34 J/m².", "The remaining notes are on the crystal's structure and ground state.", "At its size, the gap in r²SCAN is typically 20 to 40% too narrow, by our tests, and can be under half the real one."]}, "run_times": {"this_property": ["The learned potential PET-OMat, first guess at the structure, which DFT may not use (22 atoms): 15 s on 4 vCPUs (AMD EPYC).", "The learned potential PET-OMat, screening and relaxations of candidate slabs, 3 runs (at most 128 atoms): from 2.9 min (1 face) to 8.1 min (12 faces) on 16 vCPUs (AMD EPYC), summing to 15 min.", "r²SCAN relaxation in a fixed cell, 10 runs (cell with vacuum): from 39 s (66 atoms, 8 k-points, 5 steps) to 3.5 min (132 atoms, 4 k-points, 6 steps) on 16 vCPUs (Intel Xeon), summing to 17 min.", "r²SCAN single point, 15 runs: from 21 s (44 atoms, 6 k-points, cell with vacuum) to 4.8 min (132 atoms, 9 k-points, cell with vacuum) on 16 vCPUs, summing to 19 min.", "r²SCAN single point, 3 runs: from 48 s (44 atoms, 6 k-points, cell with vacuum) to 58 s (22 atoms, 99 k-points) on 4 vCPUs (Intel Xeon), summing to 2.7 min.", "r²SCAN single point with band energies, 5 runs (cell with vacuum): from 88 s (66 atoms, 15 k-points, bands at 14 k-points) to 5.0 min (132 atoms, 9 k-points, bands at 10 k-points) on 16 vCPUs, summing to 14 min.", "r²SCAN single point with band energies (22 atoms, 45 k-points, bands at 1 k-point): 27 s on 4 vCPUs (Intel Xeon).", "HSE06 single point with band energies (22 atoms, 45 k-points, bands at 2 k-points): 60 s on 16 vCPUs (Intel Xeon).", "HSE06 single point, 5 runs (cell with vacuum): from 1.8 min (44 atoms, 4 k-points) to 9.2 min (88 atoms, 4 k-points) on 16 vCPUs (Intel Xeon), summing to 24 min.", "Together these used 24 vCPU-hours.", "These runs were for 5 cuts of its faces together."]}}